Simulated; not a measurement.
{"material": "Al(111) on Sb₂O₃(100) (valentinite structure)", "family": "metal films on ceramics with which they would react", "design": {"metal": "Al(111)", "substrate": "Sb2O3(100)"}, "interface": "Al(111) on Sb₂O₃(100) (valentinite structure)", "metal_structure": "fcc", "model": "A clean film on a clean face, at 0 K. It is strained to a common cell with at least six of its atoms to a layer, and never to a smaller one or a multiple of that, even where the two lattices match, so it usually meets the face at many different sites. The work of adhesion is the work to part them, or twice the metal's surface energy if that is less. The contact angle follows from it by the Young–Dupré equation.", "method": "r²SCAN+rVV10 with PAW, in the DFT code. The learned potential PET-MAD searched for the face's reconstruction and the film's placing, and DFT relaxed the lowest that it found, with the ceramic's lower half held and the film's outer layers rigid. There is no dipole correction. Each material's crystal, the ceramic's surface energy and the metal's were calculated once beforehand, and aren't among this design's timed runs. The crystals are from the DFT code, and a surface energy whose method isn't given above is from the DFT code.", "check_against_measurements": {"summary": "This method failed its check. On 45 pairs that would react, changes in the work of adhesion were 1.3 J/m² from those of liquid drops, mostly read at second hand, where 0.45 was allowed and predicting none gives 0.94. Under half of the large changes had the right sign. The drops' works were divided by 0.78, for temperature. A real drop lies on the products of its reaction, while this film lies on the unreacted crystal. The angle was not scored, and the height and any barrier are unchecked.", "properties": {}}, "work_of_adhesion_J_per_m2": 0.25, "work_to_part_J_per_m2": 0.25, "work_to_part_before_sides_relax_J_per_m2": 0.25, "work_to_part_by_PET_MAD_J_per_m2": 0.08, "given_back_as_sides_relax_J_per_m2": {"film": 0.0, "ceramic": 0.0}, "contact_angle_degrees": 140, "metal_surface_energy_J_per_m2": 1.03, "ceramic_surface_energy_mean_of_both_faces_J_per_m2": 0.27, "first_layer_above_highest_ceramic_atom_angstrom": 3.0, "first_layer_to_nearest_ceramic_atom": {"Al–Sb": {"least_angstrom": 3.09, "mean_angstrom": 4.08, "film_atoms": 20, "film_atoms_near_the_least": 4, "near_means_within_angstrom": 0.35}, "Al–O": {"least_angstrom": 3.71, "mean_angstrom": 4.25, "film_atoms": 20, "film_atoms_near_the_least": 11, "near_means_within_angstrom": 0.35}}, "in_the_top_angstrom_of_a_cell_of_the_bare_face": "2 Sb and 4 O", "area_angstrom2": 133.3, "film_principal_strains": [0.0124, -0.0447], "angle_as_laid_between_film_shortest_in_plane_bond_and_face_shortest_repeat_degrees": 0.0, "k_mesh": [5, 1, 1], "electron_barrier_with_HSE06_edges_eV": 1.12, "ceramic_HSE06_gap_on_its_mesh_eV": 2.91, "barrier_range_over_the_middle_atoms_eV": 0.4, "barrier_definition": "The bulk's HSE06 conduction edge, lined up on the electrostatic potential at the slab's middle atoms, less the slab's r²SCAN+rVV10 Fermi level. The range is the span of those atoms' line-ups. That span is between single sites of a thin, relaxed slab, and isn't the mean's error. In 173 test designs the innermost atoms alone moved the mean by at most about 0.25 eV.", "crystals": ["Sb₂O₃ is indexed in Pccn, with a = 4.893 Å, b = 12.367 Å, c = 5.390 Å, as DFT relaxed it. It started from the Crystallography Open Database's entry 9007587, which PET-MAD relaxed first."], "structure_relaxed_by_PET_MAD": {"cell_angstrom": [[0.0, 5.39, 0.0], [-24.733, 0.0, 0.0], [0.0, 0.0, 30.406]], "elements": ["Sb", "Sb", "Sb", "Sb", "O", "O", "O", "O", "O", "O", "O", "O", "O", "O", "O", "O", "Sb", "Sb", "Sb", "Sb", "Sb", "Sb", "Sb", "Sb", "O", "O", "O", "O", "O", "O", "O", "O", "O", "O", "O", "O", "Sb", "Sb", "Sb", "Sb", "Sb", "Sb", "Sb", "Sb", "O", "O", "O", "O", "O", "O", "O", "O", "O", "O", "O", "O", "Sb", "Sb", "Sb", "Sb", "Sb", "Sb", "Sb", "Sb", "O", "O", "O", "O", "O", "O", "O", "O", "O", "O", "O", "O", "Sb", "Sb", "Sb", "Sb", "Al", "Al", "Al", "Al", "Al", "Al", "Al", "Al", "Al", "Al", "Al", "Al", "Al", "Al", "Al", "Al", "Al", "Al", "Al", "Al", "Al", "Al", "Al", "Al", "Al", "Al", "Al", "Al", "Al", "Al", "Al", "Al", "Al", "Al", "Al", "Al", "Al", "Al", "Al", "Al", "Al", "Al", "Al", "Al", "Al", "Al", "Al", "Al", "Al", "Al", "Al", "Al", "Al", "Al", "Al", "Al", "Al", "Al", "Al", "Al", "Al", "Al", "Al", "Al", "Al", "Al", "Al", "Al", "Al", "Al", "Al", "Al", "Al", "Al", "Al", "Al", "Al", "Al", "Al", "Al"], "positions_angstrom": [[-10.75, 0.976, 5.501], [-23.117, 0.976, 5.501], [-7.805, 3.672, 5.5], [-20.172, 3.672, 5.5], [-11.694, 4.693, 6.047], [-24.06, 4.693, 6.047], [-6.862, 1.998, 6.046], [-19.228, 1.998, 6.046], [-9.131, 0.167, 6.309], [-21.497, 0.167, 6.309], [-9.425, 2.862, 6.309], [-21.792, 2.862, 6.309], [-6.919, 4.584, 7.04], [-19.285, 4.584, 7.04], [-11.635, 1.888, 7.042], [-24.001, 1.888, 7.042], [-7.651, 0.999, 7.525], [-20.017, 0.999, 7.525], [-10.904, 3.694, 7.527], [-23.271, 3.694, 7.527], [-4.608, 4.412, 7.855], [-16.975, 4.412, 7.855], [-1.578, 1.716, 7.853], [-13.944, 1.716, 7.853], [-5.47, 0.794, 8.401], [-17.837, 0.794, 8.401], [-0.717, 3.489, 8.399], [-13.083, 3.489, 8.399], [-3.106, 5.287, 8.916], [-15.473, 5.287, 8.916], [-3.081, 2.593, 8.913], [-15.448, 2.593, 8.913], [-0.725, 0.786, 9.392], [-13.091, 0.786, 9.392], [-5.461, 3.481, 9.393], [-17.828, 3.481, 9.393], [-1.575, 4.426, 9.948], [-13.942, 4.426, 9.948], [-4.608, 1.731, 9.948], [-16.975, 1.731, 9.948], [-10.774, 0.978, 10.338], [-23.118, 0.939, 10.374], [-7.768, 3.675, 10.343], [-20.16, 3.635, 10.378], [-11.637, 4.626, 10.907], [-24.003, 4.589, 10.938], [-6.908, 1.93, 10.909], [-19.275, 1.894, 10.941], [-9.26, 0.105, 11.384], [-21.598, 0.057, 11.401], [-9.284, 2.799, 11.385], [-21.678, 2.752, 11.405], [-6.905, 4.618, 11.91], [-19.274, 4.55, 11.954], [-11.636, 1.922, 11.906], [-24.003, 1.852, 11.952], [-7.781, 1.018, 12.453], [-20.121, 0.964, 12.487], [-10.764, 3.714, 12.452], [-23.159, 3.656, 12.488], [-4.782, 4.424, 12.738], [-17.14, 4.339, 12.753], [-1.398, 1.645, 12.75], [-13.754, 1.731, 12.73], [-5.496, 0.831, 13.278], [-17.856, 0.751, 13.296], [-0.684, 3.448, 13.286], [-13.04, 3.527, 13.27], [-3.302, 5.253, 14.026], [-15.615, 5.267, 13.935], [-2.919, 2.569, 13.942], [-15.233, 2.562, 14.02], [-0.705, 0.623, 14.282], [-13.002, 0.706, 14.223], [-5.531, 3.4, 14.234], [-17.826, 3.319, 14.29], [-1.708, 4.336, 14.766], [-14.002, 4.451, 14.761], [-4.531, 1.752, 14.768], [-16.822, 1.64, 14.765], [-4.298, 4.902, 17.963], [-4.297, 7.605, 17.792], [-6.784, 6.256, 17.924], [-9.252, 4.926, 17.89], [-6.777, 8.953, 17.876], [-9.256, 7.62, 17.891], [-11.735, 6.259, 17.877], [-14.215, 4.917, 17.795], [-11.726, 8.952, 17.928], [-14.213, 7.601, 17.969], [-16.698, 6.37, 17.682], [-19.152, 5.026, 17.91], [-16.684, 9.069, 17.953], [-19.165, 7.719, 17.927], [-21.632, 6.354, 17.89], [-24.086, 5.02, 17.933], [-21.619, 9.049, 17.889], [-24.103, 7.72, 17.901], [-1.832, 6.373, 17.955], [-1.819, 9.065, 17.686], [-2.655, 4.949, 20.251], [-2.676, 7.664, 20.245], [-5.137, 6.298, 20.265], [-7.616, 4.939, 20.255], [-5.139, 8.978, 20.25], [-7.614, 7.638, 20.249], [-10.09, 6.287, 20.25], [-12.57, 4.94, 20.254], [-10.088, 8.982, 20.253], [-12.559, 7.63, 20.261], [-15.05, 6.299, 20.243], [-17.505, 4.986, 20.254], [-15.029, 9.012, 20.257], [-17.5, 7.662, 20.255], [-19.979, 6.328, 20.252], [-22.451, 4.979, 20.257], [-19.984, 9.024, 20.263], [-22.454, 7.674, 20.253], [-24.926, 6.329, 20.262], [-24.939, 9.021, 20.251], [-1.059, 4.96, 22.603], [-1.059, 7.655, 22.603], [-3.532, 6.307, 22.603], [-6.005, 4.96, 22.603], [-3.532, 9.002, 22.603], [-6.005, 7.655, 22.603], [-8.479, 6.307, 22.603], [-10.952, 4.96, 22.603], [-8.479, 9.002, 22.603], [-10.952, 7.655, 22.603], [-13.425, 6.307, 22.603], [-15.899, 4.96, 22.603], [-13.425, 9.002, 22.603], [-15.899, 7.655, 22.603], [-18.372, 6.307, 22.603], [-20.845, 4.96, 22.603], [-18.372, 9.002, 22.603], [-20.845, 7.655, 22.603], [-23.319, 6.307, 22.603], [-23.319, 9.002, 22.603], [-4.356, 4.96, 24.906], [-4.356, 7.655, 24.906], [-6.83, 6.307, 24.906], [-9.303, 4.96, 24.906], [-6.83, 9.002, 24.906], [-9.303, 7.655, 24.906], [-11.776, 6.307, 24.906], [-14.25, 4.96, 24.906], [-11.776, 9.002, 24.906], [-14.25, 7.655, 24.906], [-16.723, 6.307, 24.906], [-19.196, 4.96, 24.906], [-16.723, 9.002, 24.906], [-19.196, 7.655, 24.906], [-21.67, 6.307, 24.906], [-24.143, 4.96, 24.906], [-21.67, 9.002, 24.906], [-24.143, 7.655, 24.906], [-1.883, 6.307, 24.906], [-1.883, 9.002, 24.906]]}, "structure_relaxed_by_DFT": {"cell_angstrom": [[0.0, 5.39, 0.0], [-24.733, 0.0, 0.0], [0.0, 0.0, 30.406]], "elements": ["Sb", "Sb", "Sb", "Sb", "O", "O", "O", "O", "O", "O", "O", "O", "O", "O", "O", "O", "Sb", "Sb", "Sb", "Sb", "Sb", "Sb", "Sb", "Sb", "O", "O", "O", "O", "O", "O", "O", "O", "O", "O", "O", "O", "Sb", "Sb", "Sb", "Sb", "Sb", "Sb", "Sb", "Sb", "O", "O", "O", "O", "O", "O", "O", "O", "O", "O", "O", "O", "Sb", "Sb", "Sb", "Sb", "Sb", "Sb", "Sb", "Sb", "O", "O", "O", "O", "O", "O", "O", "O", "O", "O", "O", "O", "Sb", "Sb", "Sb", "Sb", "Al", "Al", "Al", "Al", "Al", "Al", "Al", "Al", "Al", "Al", "Al", "Al", "Al", "Al", "Al", "Al", "Al", "Al", "Al", "Al", "Al", "Al", "Al", "Al", "Al", "Al", "Al", "Al", "Al", "Al", "Al", "Al", "Al", "Al", "Al", "Al", "Al", "Al", "Al", "Al", "Al", "Al", "Al", "Al", "Al", "Al", "Al", "Al", "Al", "Al", "Al", "Al", "Al", "Al", "Al", "Al", "Al", "Al", "Al", "Al", "Al", "Al", "Al", "Al", "Al", "Al", "Al", "Al", "Al", "Al", "Al", "Al", "Al", "Al", "Al", "Al", "Al", "Al", "Al", "Al"], "positions_angstrom": [[-10.75, 0.976, 5.501], [-23.117, 0.976, 5.501], [-7.805, 3.672, 5.5], [-20.172, 3.672, 5.5], [-11.694, 4.693, 6.047], [-24.06, 4.693, 6.047], [-6.862, 1.998, 6.046], [-19.228, 1.998, 6.046], [-9.131, 0.167, 6.309], [-21.497, 0.167, 6.309], [-9.425, 2.862, 6.309], [-21.792, 2.862, 6.309], [-6.919, 4.584, 7.04], [-19.285, 4.584, 7.04], [-11.635, 1.888, 7.042], [-24.001, 1.888, 7.042], [-7.651, 0.999, 7.525], [-20.017, 0.999, 7.525], [-10.904, 3.694, 7.527], [-23.271, 3.694, 7.527], [-4.608, 4.412, 7.855], [-16.975, 4.412, 7.855], [-1.578, 1.716, 7.853], [-13.944, 1.716, 7.853], [-5.47, 0.794, 8.401], [-17.837, 0.794, 8.401], [-0.717, 3.489, 8.399], [-13.083, 3.489, 8.399], [-3.106, 5.287, 8.916], [-15.473, 5.287, 8.916], [-3.081, 2.593, 8.913], [-15.448, 2.593, 8.913], [-0.725, 0.786, 9.392], [-13.091, 0.786, 9.392], [-5.461, 3.481, 9.393], [-17.828, 3.481, 9.393], [-1.575, 4.426, 9.948], [-13.942, 4.426, 9.948], [-4.608, 1.731, 9.948], [-16.975, 1.731, 9.948], [-10.739, 0.972, 10.372], [-23.094, 0.944, 10.418], [-7.806, 3.662, 10.371], [-20.19, 3.642, 10.418], [-11.626, 4.623, 10.922], [-23.997, 4.595, 10.958], [-6.921, 1.922, 10.923], [-19.289, 1.904, 10.958], [-9.229, 0.099, 11.397], [-21.58, 0.071, 11.435], [-9.319, 2.793, 11.395], [-21.704, 2.766, 11.433], [-6.908, 4.584, 11.915], [-19.271, 4.548, 11.962], [-11.641, 1.897, 11.911], [-24.013, 1.847, 11.963], [-7.732, 0.987, 12.479], [-20.078, 0.958, 12.52], [-10.813, 3.688, 12.477], [-23.208, 3.647, 12.519], [-4.766, 4.38, 12.7], [-17.112, 4.344, 12.724], [-1.438, 1.631, 12.734], [-13.781, 1.704, 12.689], [-5.47, 0.81, 13.191], [-17.824, 0.772, 13.226], [-0.729, 3.451, 13.228], [-13.072, 3.52, 13.187], [-3.286, 5.211, 13.95], [-15.601, 5.238, 13.9], [-2.945, 2.521, 13.917], [-15.259, 2.538, 13.939], [-0.716, 0.632, 14.255], [-13.015, 0.705, 14.183], [-5.533, 3.382, 14.195], [-17.829, 3.346, 14.248], [-1.696, 4.339, 14.75], [-13.982, 4.432, 14.726], [-4.569, 1.717, 14.74], [-16.849, 1.664, 14.742], [-4.283, 4.976, 17.82], [-4.276, 7.683, 17.826], [-6.773, 6.32, 17.723], [-9.231, 4.97, 17.689], [-6.761, 9.012, 17.689], [-9.232, 7.664, 17.688], [-11.705, 6.316, 17.695], [-14.19, 4.986, 17.821], [-11.695, 9.012, 17.731], [-14.184, 7.669, 17.823], [-16.666, 6.358, 17.765], [-19.138, 5.014, 17.709], [-16.658, 9.059, 17.816], [-19.148, 7.704, 17.734], [-21.598, 6.36, 17.69], [-24.052, 5.016, 17.734], [-21.599, 9.054, 17.691], [-24.062, 7.714, 17.708], [-1.807, 6.368, 17.814], [-1.803, 9.057, 17.759], [-2.683, 4.991, 20.16], [-2.683, 7.691, 20.159], [-5.178, 6.338, 20.168], [-7.647, 4.985, 20.101], [-5.18, 9.032, 20.141], [-7.649, 7.679, 20.097], [-10.107, 6.329, 20.109], [-12.567, 4.98, 20.152], [-10.103, 9.025, 20.096], [-12.563, 7.674, 20.139], [-15.063, 6.338, 20.155], [-17.546, 4.996, 20.142], [-15.055, 9.034, 20.168], [-17.544, 7.685, 20.159], [-20.015, 6.343, 20.098], [-22.468, 4.998, 20.103], [-20.015, 9.038, 20.114], [-22.47, 7.694, 20.11], [-24.926, 6.35, 20.135], [-24.938, 9.044, 20.143], [-1.08, 4.99, 22.481], [-1.08, 7.685, 22.481], [-3.553, 6.338, 22.481], [-6.026, 4.99, 22.481], [-3.553, 9.032, 22.481], [-6.026, 7.685, 22.481], [-8.5, 6.338, 22.481], [-10.973, 4.99, 22.481], [-8.5, 9.032, 22.481], [-10.973, 7.685, 22.481], [-13.446, 6.338, 22.481], [-15.92, 4.99, 22.481], [-13.446, 9.032, 22.481], [-15.92, 7.685, 22.481], [-18.393, 6.338, 22.481], [-20.866, 4.99, 22.481], [-18.393, 9.032, 22.481], [-20.866, 7.685, 22.481], [-23.34, 6.338, 22.481], [-23.34, 9.032, 22.481], [-4.378, 4.99, 24.784], [-4.378, 7.685, 24.784], [-6.851, 6.338, 24.784], [-9.324, 4.99, 24.784], [-6.851, 9.032, 24.784], [-9.324, 7.685, 24.784], [-11.798, 6.338, 24.784], [-14.271, 4.99, 24.784], [-11.798, 9.032, 24.784], [-14.271, 7.685, 24.784], [-16.744, 6.338, 24.784], [-19.218, 4.99, 24.784], [-16.744, 9.032, 24.784], [-19.218, 7.685, 24.784], [-21.691, 6.338, 24.784], [-24.164, 4.99, 24.784], [-21.691, 9.032, 24.784], [-24.164, 7.685, 24.784], [-1.904, 6.338, 24.784], [-1.904, 9.032, 24.784]]}, "notes_on_the_results": {"warnings": ["By PET-MAD's energies of known phases, these two would react, by 1.36 eV an atom. This is their contact before any new phase has grown."]}, "run_times": ["search of a film's placings with PET-MAD (160 atoms): 172 s on 16 vCPUs (AMD EPYC).", "r²SCAN+rVV10 relaxation of a slab, 5 runs (80 to 160 atoms): 80 to 335 s each on 16 vCPUs (Intel Xeon).", "r²SCAN+rVV10 relaxation of a joined cell (160 atoms): 367 s on 16 vCPUs (AMD EPYC).", "r²SCAN+rVV10 relaxation of a bare slab, 2 runs (80 atoms): 67 to 97 s each on 16 vCPUs (AMD EPYC).", "r²SCAN+rVV10 relaxation of a bare film in the DFT code, 2 runs (80 atoms): 51 to 52 s each on 16 vCPUs (AMD EPYC).", "r²SCAN+rVV10 single point of a crystal (20 atoms): 8 s on 16 vCPUs (AMD EPYC).", "HSE06 single point of a crystal (20 atoms): 33 s on 16 vCPUs (Intel Xeon).", "r²SCAN+rVV10 single point of a joined cell (160 atoms): 63 s on 16 vCPUs (AMD EPYC)."]}